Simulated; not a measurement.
{"formula": "Ca4NiO6", "space_group": "R-3c", "property": "point defect", "of": {"defect": "Mn on Ni's site"}, "method": {"name": "r²SCAN supercell at one k-point, searched from several starting structures in PBEsol, corrected for its size, and set against HSE06's band edges", "program": "VASP 6.6.1, with our DFT code for the band edges and the permittivity, and pydefect 0.10.1 for the correction", "known_error": "Twenty-nine levels of Ti to Cu, nearly all in tetrahedral semiconductors, were 0.2 eV from measured ones on average, but both in gaps of over 3.5 eV were 0.8 too high; formation energies were 0.5 eV off for Schottky and Frenkel pairs, nearly all in halides, and a like calculation of neutral oxygen vacancies was 0.8 eV off."}, "notes": ["Charges from +3 to −1 were calculated, in a supercell of 88 atoms whose images lie 11.1 Å apart. There, at one mean-value k-point, away from Γ, VASP relaxed 25 defect structures with PBEsol, and then, with r²SCAN, the best at each charge that the defect held. A relaxation stops, often at its first step in the second functional, once it is predicted to gain under 4 meV more in the first or 8 meV in the second, and that gain is counted. One that runs out of steps may have up to 50 meV left. The size correction (after Kumagai and Oba) uses a static permittivity of 15.2 to 16.2 by axis.", "Only the nearest neighbours are listed, so longer bonds may be left out. The host's Ni may turn high-spin beside a defect, which wasn't sought, so lower states may have been missed. In such a compound of Ni, HSE06's gap may be too wide as well as too narrow, and the levels' depths err with it. The edges' error also passes into the formation energies of charged states, and of those with a shallow or localised carrier.", "The remaining notes are on the crystal's structure and ground state.", "The gap in r²SCAN is typically 20 to 30% too narrow, by our tests."], "caution": "Some of these results are doubtful; see the notes after them.", "values": {"host_band_gap_eV": 3.04, "stable_charges": [0], "further_charges_may_be_stable": true, "transition_levels": [], "formation_energy_with_fermi_level_at_valence_band_top_eV": {"0": 0.16}, "formation_energy_with_fermi_level_in_mid_gap_eV": 0.16, "growth_for_these_energies": {"chemical_potentials_from_elements_at_0_K_eV": {"Mn": -5.35, "Ni": -1.78}, "in_equilibrium_with": ["solid CaO from the Materials Project", "solid Ca₂MnO₄ from the Materials Project", "solid Ca₃Ni₂O₆ (structure by analogy)"]}, "unpaired_electrons": {"0": 3}}, "structure": {"cell": {"a": 9.093, "c": 11.075}, "sites": [["Ca", "6a", 0, 0, 0.25], ["Ca", "18e", 0.3714, 0, 0.25], ["Ni", "6b", 0, 0, 0], ["O", "36f", 0.0296, 0.1846, 0.4006]], "relaxed_in": "r²SCAN", "starting_structure": "a guess, made by putting other elements into another crystal's structure, and relaxing or resizing it with learned potentials"}, "ground_state": {"method": "r²SCAN", "program": "our DFT code", "energy_above_hull_meV_per_atom": 0, "magnetic_order": "none"}, "notes_on_the_results": {"notes": ["Aligned by the mean electrostatic potential, HSE06's valence-band top lies 0.81 eV below r²SCAN's, and its conduction-band bottom 0.51 eV above r²SCAN's, whose gap is 1.72 eV with the supercell's settings. Unless it is said below, a deep level stays put while those edges move, so its depth changes by that edge's shift.", "At a charge of +3, it has 6 O at 1.85 Å, where Ni had 6 O at 1.91 Å. At a charge of 0, with three unpaired electrons and 96% of the atoms' spin on one Mn, it has 6 O at 1.93 Å, where Ni had 6 O at 1.91 Å.", "By these energies the crystal can't form from O₂ at 1000 K and 1 bar (−1.10 eV for O), so the growth that needs the least of that gas is taken, whether or not it is the best.", "Where Mn has a partly filled d or f shell, its levels are less sure, since r²SCAN misplaces such a shell. At a charge of +3 a state with four unpaired electrons lay lowest in PBEsol, but had some of its charge in a band. So the one that was kept, with no unpaired electrons, may be an excited state, and that charge more stable than it seems. Not every starting structure settled in the search for a distortion that traps an electron at a charge of +3, so a lower state at a charge of +2 may have been missed.", "The charge +2 misses being stable by 0.62 eV. But its hole is taken to move with the valence-band top from r²SCAN to HSE06, which adds 1.63 eV, while those at +3 aren't, in much the same structure. So it may be stable, and its energy and levels aren't settled. Whether a charge more positive than 0 is stable isn't known, since that turns on an energy that this method can't give.", "These numbers aren't settled, and are only for information. With the Fermi level at the valence-band top, the formation energy came out at −0.34 eV at a charge of +3, 0.44 eV at +2 and 0.24 eV at +1. Counted from the valence-band top, the runs put the level (+3/0) at 0.17 eV.", "With the Fermi level at the valence-band top, the formation energy is 5.33 eV at a charge of −1. By these runs that charge is never stable, and in a larger cell the defect may not keep it.", "Elemental Mn is taken as antiferromagnetic, body-centred cubic δ-Mn. That came out below α-Mn, the real form at room temperature, in the collinear magnetic orders that we calculated."]}, "run_times": {"this_property": ["Our DFT code, r²SCAN single point (22 atoms, 32 k-points): 10 s on 4 vCPUs (Intel Xeon).", "Our DFT code, HSE06 single point (22 atoms, 32 k-points): 48 s on 16 vCPUs (Intel Xeon).", "Our DFT code, r²SCAN single point with band energies (22 atoms, 108 k-points, bands at 4 k-points): 24 s on 4 vCPUs (Intel Xeon).", "Our DFT code, r²SCAN DFPT Γ-point phonons, permittivity and Born charges with their ground state (22 atoms, 54 k-points, further k-points of its own for the field's response): 97 s on 16 vCPUs (Intel Xeon).", "pydefect, finite-size charge corrections, 27 runs: 1 to 3 s each on 4 vCPUs, summing to 65 s.", "Its runs, timed or not, include those on the perfect crystal, and any on an element, but not those behind its hull of competing phases."]}}